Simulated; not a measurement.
{"formula": "Pd3Ag4Bi", "space_group": "I4/mmm", "property": "electric field gradients and quadrupole couplings", "method": {"name": "r²SCAN", "program": "our DFT code", "known_error": "In our tests on 74 crystals, 83 quadrupole couplings of various elements lay typically 10% from the measured ones, and within 25% four times in five, though small ones can be far off."}, "notes": ["The gradients are for atoms at rest. Vzz is the tensor's principal value of largest size. A coupling is the size of eQVzz/h, for the isotope's tabulated quadrupole moment Q (Stone, IAEA, INDC(NDS)-0833, 2021, and for Bi arXiv:2503.19488). A site's number counts its element's sites in the structure's order. The gradients are calculated with harder PAW data than usual, which can change the gradients at elements other than Bi by about a tenth.", "Spin–orbit coupling is left out, which can move the gradients at and beside Bi. In our tests it moved some heavy elements' by next to nothing, and Bi's in Bi₂Se₃ by over half."], "caution": "Some of these results are doubtful; see the notes after them.", "values": {"sites": {"Pd1": {"Vzz_1e21_V_per_m2": -3.06, "asymmetry": 0.0, "isotope": "105Pd", "quadrupole_coupling_size_MHz": 48.8, "highest_NQR_line_MHz": 14.7}, "Pd2": {"Vzz_1e21_V_per_m2": 2.04, "asymmetry": 0.0, "isotope": "105Pd", "quadrupole_coupling_size_MHz": 32.6, "highest_NQR_line_MHz": 9.79}, "Ag": {"Vzz_1e21_V_per_m2": 1.44, "asymmetry": 0.42}, "Bi": {"Vzz_1e21_V_per_m2": 24.0, "asymmetry": 0.0, "Vzz_axis": "along c", "isotope": "209Bi", "quadrupole_coupling_size_MHz": 244, "highest_NQR_line_MHz": 40.7}}}, "structure": {"cell": {"a": 4.084, "c": 16.879}, "sites": [["Pd", "2a", 0, 0, 0], ["Pd", "4e", 0, 0, 0.2499], ["Ag", "8g", 0, 0.5, 0.1355], ["Bi", "2b", 0, 0, 0.5]], "relaxed_in": "r²SCAN", "starting_structure": "a calculated one from the Alexandria database"}, "ground_state": {"method": "r²SCAN", "program": "our DFT code", "energy_above_hull_meV_per_atom": 91, "magnetic_order": "none"}, "notes_on_the_results": {"notes": ["By Löwdin's projections, Bi's p orbital along the axis of Vzz holds 1.13 electrons, and the two across it 1.15 each on average. These counts move charge from anions to cations, so they compare only between sites with like neighbours, and to about 0.03 electron. In our tests an imbalance of under 0.2 electron followed the gradient poorly.", "The gradient at Pd1 and Pd2 is what is left of large parts that cancel. In our repeats of gradients over 0.3 × 10²¹ V/m² that passed our other checks, our DFT code's and VASP's sizes differed by over a quarter at 3 of 36 sites of Pd and 12 of 55 of Pt.", "At Pd1, Pd2 and Ag, a coarser mesh of k-points may change the gradient by up to a quarter, or by 0.04 × 10²¹ V/m² where it is small."]}, "run_times": {"this_property": ["Our DFT code, r²SCAN single point with electric field gradients (8 atoms, 3,087 k-points, 800 eV cutoff): 37 s on 16 vCPUs (Intel Xeon).", "Our DFT code, r²SCAN single point with electric field gradients (8 atoms, 1,600 k-points, 800 eV cutoff): 71 s on 4 vCPUs (AMD EPYC).", "Our DFT code, r²SCAN single point (8 atoms, 576 k-points): 21 s on 4 vCPUs (AMD EPYC).", "Together these used 16 vCPU-minutes."]}}